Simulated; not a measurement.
{"formula": "In12GeBi3", "space_group": "P4/mmm", "property": "relaxed structure and formation energy", "method": {"name": "r²SCAN", "program": "dft", "known_error": "On alloys and other crystals with few anions or none in our tests, it missed measured formation enthalpies by 0.05 eV per atom and volumes by 1.5% on average. Its competing phases and elements may have used any of our builds. Put on one zero, their energies agreed within 0.13 meV per atom in nine of ten, but about one magnetic run in fifty ended in another state."}, "notes": ["A learned potential took the relaxation's first steps, and DFT finished it. No distortion of lower symmetry was looked for, except any that an order of spins or orbitals brings, so the crystal may be unstable against one.", "The hull is built from a list of measured and predicted phases of these elements, in the same method. Most of those were relaxed by a learned potential and then loosely by DFT, which in a few left the potential's cell as it was.", "Without spin–orbit coupling, which lowers free atoms of Tl, Pb, Bi and Po, the cohesive energy is too high.", "A label such as In1 counts that element's sites, in the structure's order.", "Our list of phases has no other structure of this formula, so none was compared."], "structure": {"cell": {"a": 5.015, "c": 17.321}, "sites": [["In", "1a", 0, 0, 0], ["In", "1b", 0, 0, 0.5], ["In", "2g", 0, 0, 0.2437], ["In", "4i", 0, 0.5, 0.1121], ["In", "4i", 0, 0.5, 0.3708], ["Ge", "1c", 0.5, 0.5, 0], ["Bi", "1d", 0.5, 0.5, 0.5], ["Bi", "2h", 0.5, 0.5, 0.2397]], "relaxed_in": "r²SCAN", "before_relaxation": {"source": "a calculated one from the Alexandria database", "space_group": "P4/mmm", "cell": {"a": 4.939, "c": 18.427}, "sites": [["In", "1a", 0, 0, 0], ["In", "1b", 0, 0, 0.5], ["In", "2g", 0, 0, 0.2411], ["In", "4i", 0, 0.5, 0.1119], ["In", "4i", 0, 0.5, 0.3704], ["Ge", "1c", 0.5, 0.5, 0], ["Bi", "1d", 0.5, 0.5, 0.5], ["Bi", "2h", 0.5, 0.5, 0.2385]]}}, "values": {"formation_energy_eV_per_atom": 0.074, "energy_above_hull_meV_per_atom": 117, "cohesive_energy_eV_per_atom": 2.4, "band_gap_eV": 0.0, "states_at_fermi_level_per_eV_per_atom": null, "unenhanced_sommerfeld_coefficient_mJ_per_K2_per_mol_of_atoms": null, "density_g_per_cm3": 7.92, "volume_Å3_per_atom": 27.23, "magnetic_order": "none", "formation_energy_with_spin_orbit_eV_per_atom": 0.071, "band_gap_with_spin_orbit_eV": 0.0, "states_at_fermi_level_with_spin_orbit_per_eV_per_atom": 0.5, "dimensions_of_bonding": 3, "is_polar": false, "nearest_neighbours_Å": {"In–Ge": 3.17, "In–In": 3.17, "In–Bi": 3.34}, "neighbours": {"In1": "8 In at 3.17 Å", "In2 and In3": "8 In at 3.34 to 3.39 Å and 4 Bi at 3.55 Å [cuboctahedron]", "In4": "8 In (2 at 3.17, 2 at 3.39 and 4 at 3.55 Å), 2 Ge at 3.17 Å and 2 Bi at 3.34 Å", "In5": "8 In (2 at 3.34, 2 at 3.36 and 4 at 3.55 Å) and 4 Bi (2 at 3.36 and 2 at 3.38 Å) [cuboctahedron]", "Ge": "8 In at 3.17 Å", "Bi1 and Bi2": "12 In at 3.34 to 3.55 Å [cuboctahedron]"}, "lowest_mixture_of_other_formulas": [{"formula": "In", "space_group": "Cmce", "share_of_atoms": 0.562, "formation_energy_eV_per_atom": -0.019, "lies_below_the_elements_reference": true, "structure_is_by_analogy": true}, {"formula": "InBi", "space_group": "F-43m", "share_of_atoms": 0.375, "formation_energy_eV_per_atom": -0.087, "structure_is_from": "the Materials Project"}, {"formula": "Ge", "share_of_atoms": 0.062}], "energy_above_that_mixture_meV_per_atom": 117}, "notes_on_the_results": {"notes": ["The values with spin–orbit coupling rest on a further run, with no atom moved. All the others leave it out. The coupling's change in the states at the Fermi level is only rough, above all near a band's edge, since its tetrahedra aren't corrected for the bands' curvature.", "The formation energy is relative to tetragonal In, diamond Ge and rhombohedral Bi.", "The InBi in the mixture lies 63 meV per atom below a measured form, which is in space group P4/nmm (COD 9008957).", "No moments survive from a start with parallel spins.", "No value is given for the states at the Fermi level or the Sommerfeld coefficient, since the k-mesh may be too coarse for them."]}, "run_times": {"relaxation_and_ground_state": ["The learned potential PET-MAD, first guess at the structure, which DFT may not use (16 atoms): 14 s on 4 vCPUs (AMD EPYC).", "r²SCAN single point, 2 runs (16 atoms): 16 s (100 k-points, light settings) and 24 s (32 k-points, spin-polarised) on 4 vCPUs (Intel Xeon).", "r²SCAN single point (16 atoms, 100 k-points, spin-polarised, light settings): 16 s on 16 vCPUs (Intel Xeon).", "r²SCAN relaxation, 3 runs (16 atoms): from 31 s (128 k-points, 7 steps) to 55 s (486 k-points, 5 steps) on 16 vCPUs (Intel Xeon), summing to 2.0 min.", "r²SCAN single point with band energies (16 atoms, 128 k-points, bands at 79 k-points): 27 s on 16 vCPUs (Intel Xeon).", "r²SCAN single point with density of states (16 atoms, 50 k-points, 400-point k-mesh for the density of states): 15 s on 16 vCPUs (Intel Xeon).", "r²SCAN+SOC single point with density of states (16 atoms, 50 k-points, 400-point k-mesh for the density of states): 33 s on 16 vCPUs (Intel Xeon).", "Together these used 61 vCPU-minutes."]}}